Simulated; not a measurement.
{"property": "hyperfine couplings of a paramagnetic defect, as ESR and ENDOR would see them", "host": "θ-Al₂O₃", "formula": "Al2O3", "defect": "Ga on a site of Al next to a vacancy of Al", "symbol": "Ga_Al–v_Al", "charge": -2, "spin_S": "1/2", "lies_on": "site 1 of Al's 2 kinds (4 O at a mean 1.77 Å in the crystal) and site 1 of Al's 2 kinds (4 O at a mean 1.77 Å in the crystal)", "method": "Every coupling is calculated by DFT, and not measured, in the plane-wave PAW program VASP 6.6.1 (a patched build), with the tensors as in Szász, Hornos, Marsman and Gali (Phys. Rev. B 88, 075202). Each is under its method's name: the screened hybrid HSE06; DD-PBE0, an unscreened hybrid with a share of 1/ε∞ = 0.332 of exact exchange (with ε∞ from r²SCAN in our DFT code); the meta-GGA r²SCAN; or the GGA PBEsol. With less exact exchange a trapped carrier tends to spread further. The cell has 190 sites, on r²SCAN's lattice from our DFT code, with the Γ point alone, a cutoff of 405 eV and the PAW files Al_GW, Ga_d_GW and O. The starting structure and the spin came from an earlier search over sites, shapes and spins, in r²SCAN and HSE06 in our DFT code. HSE06 relaxed it at that spin, aiming at forces under 0.05 eV/Å. Each method was then made self-consistent at that one structure and spin, from HSE06's orbitals. The contact term includes VASP's perturbative term for the core's polarisation at O, which VASP finds with a GGA's potential in every method. It leaves out the frozen core's polarisation at Al and Ga. The calculation is scalar-relativistic, with no spin–orbit coupling, and so has no g shift and no orbital term. It has no vibrations either. Nuclear spins, moments and abundances are from EasySpin's table, after Stone (IAEA INDC(NDS)-0658 and 0650).", "lab_check": "For nuclei other than transition-metal guests' own, the method passed its check against 73 measured couplings of 45 centres: HSE06's median error in a coupling's size was 7%, with 65 within 30%. DD-PBE0's was 7%, r²SCAN's 10% and PBEsol's 19%. HSE06's median error in 16 measured quadrupole couplings' sizes was 8%, and 58 of 71 centres had the point group of their source's model. Signs weren't checked, and many of the measured values were read from abstracts or from others' tables. Another 8 measured centres have no finished calculation.", "known_error": "In tests in HSE06 on a few centres, the largest coupling of the atom with the most spin changed by up to 7% in a cell twice as large (5 centres, in SiC, AlN, Si₃N₄ and HfO₂), by up to 3% with a higher cutoff and finer grids (9 centres), and by under 1% when relaxed further (10). In the first two of those tests, weaker couplings changed by up to 11% and 6%. All of those were at the Γ point. For five more centres in smaller cells of InGaZnO₄, In₂O₃ and ZnO, three of them at a mean-value point, the higher cutoff and finer grids changed none by over 4%. In narrower gaps the spin reaches further, and the errors are larger: for Se⁺ in Si, in PBEsol, 512 sites on a mesh changed the nearest Si's coupling by about 20%, and a weaker one by over a factor of two. Each PAW file was tested on a few small radicals or free ions, against all-electron X2C in PySCF in the same functional, with the coupling's operator by our own code. Each isotope below has VASP's error in a for the worst test with s-like spin, and for the worst with pure p or d spin, whose a comes from polarisation alone, where there was such a test. Those errors are percentages of the all-electron HSE06 value, and a positive one lies on the side away from zero. With p or d spin, much of r²SCAN's and PBEsol's difference from HSE06 in a is this error in the core's treatment, so b and the atoms' spins compare the functionals more fairly. The field gradients weren't tested in that way. Quadrupole couplings of B, Zn, Ga, Ge and In may be somewhat off. Searching 61 defects again, with three times the random moves, found a lower state at 7 of their 183 stable charges (4%).", "definitions": "Couplings are for H = S·A·I, with the state's whole spin S, and include the sign of the isotope's magnetic moment. The isotropic part a is the contact term. The axial part b is half of the dipolar principal value of largest size, so an axial tensor has a + 2b along its axis and a − b across it. At g = 2, 28.0 MHz splits a line by 1 mT. Vzz is the electric field gradient's principal value of largest size, and η is |Vxx − Vyy|/|Vzz|. In the methods other than HSE06, b and Vzz are from the principal values whose axes lie nearest to HSE06's. An atom's spin is the net spin, in electrons, of all the space that is nearer to it than to any other atom, so a vacancy's is shared among its neighbours. The parts by angular momentum are those within its PAW sphere, which misses much of a diffuse orbital and can take in some of a neighbour's. Places are in Å from the defect's middle. They and the axes are in the Cartesian frame of the primitive cell below. A small v is a vacancy.", "notes": ["The quadrupole coupling of Al may be somewhat too small, through its PAW file."], "structure_in_HSE06": {"in_words": "One Al lies between the sites, with 6 O at 1.84 to 1.97 Å. One Al lies between the sites, with 6 O at 1.81 to 2.09 Å. One Ga lies on a 4-fold site of Al, with 4 O at 1.82 to 1.88 Å. A 4-fold site of Al is empty, 1.67 Å from the Al, 4.51 Å from the Al and 4.45 Å from the Ga. A 4-fold site of Al is empty, 1.81 Å from the Al, 1.93 Å from the Al and 2.74 Å from the Ga. A 4-fold site of Al is empty, 4.39 Å from the Al, 1.57 Å from the Al and 4.44 Å from the Ga. A host's atom between the sites, with an empty site beside it, has sometimes just swung aside, with its bonds whole.", "atoms_as_element_x_y_z_spin": ["Al -0.33 -0.47 1.45 0.00", "Al 0.42 -0.45 -1.51 0.00", "Ga -1.04 2.29 -0.25 0.00", "O 0.02 0.80 0.04 0.00", "O -0.01 -1.78 0.05 0.00", "O 2.07 -0.47 -0.77 0.00", "O -0.68 0.94 2.58 0.01", "O -0.68 -1.88 2.59 0.01", "O 0.60 -1.89 -2.65 0.00", "O 0.60 1.00 -2.65 0.00", "O -1.53 2.46 -1.99 0.00", "O -1.35 -0.45 -2.04 0.00", "O 1.59 -0.47 1.66 0.00", "O -2.37 2.45 1.04 0.00", "O -0.07 3.86 0.05 0.00", "O 0.79 -0.46 4.81 0.90", "O -2.28 -0.46 1.17 0.00", "O 3.06 -0.45 -3.85 0.00"]}, "spin_on_all_atoms_by_element": {"HSE06": {"Al": -0.01, "Ga": 0.0, "O": 1.01}, "DD-PBE0": {"Al": -0.01, "Ga": 0.0, "O": 1.01}, "r²SCAN": {"Al": -0.01, "Ga": 0.0, "O": 1.01}, "PBEsol": {"Al": -0.01, "Ga": 0.0, "O": 1.01}}, "isotopes": {"²⁷Al": {"I": "5/2", "γ/2π_MHz/T": 11.103, "Q_barn": 0.1466, "natural_abundance_percent": 100.0, "tests_on_radicals": {"with s-like spin": {"all_electron_a_in_HSE06_MHz": 640, "VASP's_error_percent": {"HSE06": -1, "r²SCAN": -5, "PBEsol": 0}}, "with pure p spin": {"all_electron_a_in_HSE06_MHz": -118, "VASP's_error_percent": {"HSE06": 4, "r²SCAN": 11, "PBEsol": -4}}, "VASP's_error_in_b_in_HSE06_percent": 0}}, "⁶⁹Ga": {"I": "3/2", "γ/2π_MHz/T": 10.248, "Q_barn": 0.171, "natural_abundance_percent": 60.108, "tests_on_radicals": {"with s-like spin": {"all_electron_a_in_HSE06_MHz": 1783, "VASP's_error_percent": {"HSE06": -1, "r²SCAN": -3, "PBEsol": 0}}, "with pure p spin": {"all_electron_a_in_HSE06_MHz": -310, "VASP's_error_percent": {"HSE06": 22, "r²SCAN": 31, "PBEsol": 5}}, "VASP's_error_in_b_in_HSE06_percent": -2}}, "¹⁷O": {"I": "5/2", "γ/2π_MHz/T": -5.774, "Q_barn": -0.0256, "natural_abundance_percent": 0.038, "tests_on_radicals": {"with s-like spin": {"all_electron_a_in_HSE06_MHz": -275, "VASP's_error_percent": {"HSE06": 3, "r²SCAN": 15, "PBEsol": 6}}, "with pure p spin": {"all_electron_a_in_HSE06_MHz": -58.8, "VASP's_error_percent": {"HSE06": 5, "r²SCAN": 69, "PBEsol": 19}}, "VASP's_error_in_b_in_HSE06_percent": 2}}}, "about_the_shells": "No symmetry was imposed on the runs. The approximate point group has those of the crystal's operations that keep the nearby atoms within 0.07 Å (0.2 Å in a flexible network, if its bonds match), and the main spins and their couplings within 15%, in HSE06 or on a mesh if one was run. Spins and tensors are averaged over it, since the supercell and its k-point often have less symmetry than the defect. Where they split like nuclei by more than that, the group found is too low. A shell is the nuclei of one element that lie about as far from the defect's middle and whose principal values match within about 5% of the largest, by symmetry or by chance. Its values are their mean, and its place, neighbours and axis are those of one of them. Only the defect's own atoms, those with the most spin and the most strongly coupled are given, and none that lies nearly as close to the defect's image in the next cell. The values are for one frozen structure, whose spin can be gathered on fewer atoms than ESR finds. A real centre that hops or tunnels between like distortions shows their average, and one on another of the host's sites may differ.", "approximate_point_group": "C1", "shells": [{"nucleus": "²⁷Al", "count": 1, "role": "the defect's own", "place_Å": "-0.33 -0.47 1.45", "from_the_nearest_atom_with_the_most_spin_Å": 3.54, "neighbours": "6 O at 1.84 to 1.97 Å", "spin_on_each_atom": {"HSE06": 0.0, "DD-PBE0": 0.0, "r²SCAN": 0.0, "PBEsol": 0.0}, "isotropic_a_MHz": {"HSE06": -0.33, "DD-PBE0": -0.29, "r²SCAN": -0.76, "PBEsol": -1.86}, "axial_b_MHz": {"HSE06": 0.44, "DD-PBE0": 0.45, "r²SCAN": 0.43, "PBEsol": 0.34}, "principal_values_in_HSE06_MHz": [-0.78, -0.76, 0.56], "axis_of_b_in_HSE06": "0.27 0.01 0.96", "quadrupole_coupling_eQVzz/h_MHz": {"HSE06": 5.7, "DD-PBE0": 5.73, "r²SCAN": 5.43, "PBEsol": 5.58}, "η_in_HSE06": 0.59}, {"nucleus": "⁶⁹Ga", "count": 1, "role": "the defect's own", "place_Å": "-1.04 2.29 -0.25", "from_the_nearest_atom_with_the_most_spin_Å": 6.04, "neighbours": "4 O at 1.82 to 1.88 Å", "spin_on_each_atom": {"HSE06": 0.0, "DD-PBE0": 0.0, "r²SCAN": 0.0, "PBEsol": 0.0}, "isotropic_a_MHz": {"HSE06": -0.01, "DD-PBE0": -0.06, "r²SCAN": -0.28, "PBEsol": -1.03}, "axial_b_MHz": {"HSE06": 0.07, "DD-PBE0": 0.07, "r²SCAN": 0.08, "PBEsol": 0.09}, "principal_values_in_HSE06_MHz": [0.13, -0.09, -0.08], "axis_of_b_in_HSE06": "0.30 -0.52 0.80", "quadrupole_coupling_eQVzz/h_MHz": {"HSE06": 20.6, "DD-PBE0": 20.8, "r²SCAN": 20.1, "PBEsol": 19.6}, "η_in_HSE06": 0.65}, {"nucleus": "²⁷Al", "count": 1, "role": "the defect's own", "place_Å": "0.42 -0.45 -1.51", "from_the_nearest_atom_with_the_most_spin_Å": 6.33, "neighbours": "6 O at 1.81 to 2.09 Å", "spin_on_each_atom": {"HSE06": 0.0, "DD-PBE0": 0.0, "r²SCAN": 0.0, "PBEsol": 0.0}, "isotropic_a_MHz": {"HSE06": -0.03, "DD-PBE0": -0.03, "r²SCAN": -0.17, "PBEsol": -1.25}, "axial_b_MHz": {"HSE06": 0.07, "DD-PBE0": 0.07, "r²SCAN": 0.07, "PBEsol": 0.07}, "principal_values_in_HSE06_MHz": [0.11, -0.11, -0.09], "axis_of_b_in_HSE06": "0.00 0.10 0.99", "quadrupole_coupling_eQVzz/h_MHz": {"HSE06": -11.4, "DD-PBE0": -11.5, "r²SCAN": -11.0, "PBEsol": -11.0}, "η_in_HSE06": 0.56}, {"nucleus": "¹⁷O", "count": 1, "role": "the one with the most spin in HSE06", "place_Å": "0.79 -0.46 4.81", "neighbours": "2 Al at 1.89 to 1.90 Å", "spin_on_each_atom": {"HSE06": 0.901, "DD-PBE0": 0.919, "r²SCAN": 0.859, "PBEsol": 0.719}, "spin_in_its_sphere_in_HSE06": {"s": 0.013, "p": 0.712}, "isotropic_a_MHz": {"HSE06": -47.8, "DD-PBE0": -53.5, "r²SCAN": -102, "PBEsol": -28.6}, "core's_part_of_a_in_HSE06_MHz": 112, "axial_b_MHz": {"HSE06": -133, "DD-PBE0": -135, "r²SCAN": -129, "PBEsol": -106}, "principal_values_in_HSE06_MHz": [-315, 86.2, 85.1], "axis_of_b_in_HSE06": "0.84 0.00 0.55", "quadrupole_coupling_eQVzz/h_MHz": {"HSE06": -15.5, "DD-PBE0": -15.8, "r²SCAN": -14.8, "PBEsol": -11.7}, "η_in_HSE06": 0.24}, {"nucleus": "²⁷Al", "count": 1, "place_Å": "0.39 -1.97 5.88", "from_the_nearest_atom_with_the_most_spin_Å": 1.89, "neighbours": "6 O at 1.84 to 2.05 Å", "spin_on_each_atom": {"HSE06": -0.005, "DD-PBE0": -0.006, "r²SCAN": -0.006, "PBEsol": -0.004}, "spin_in_its_sphere_in_HSE06": {"s": -0.003, "p": -0.005, "d": -0.001}, "isotropic_a_MHz": {"HSE06": -24.8, "DD-PBE0": -25.1, "r²SCAN": -25.1, "PBEsol": -23.0}, "axial_b_MHz": {"HSE06": 1.2, "DD-PBE0": 1.19, "r²SCAN": 1.03, "PBEsol": 0.96}, "principal_values_in_HSE06_MHz": [-26.1, -25.8, -22.4], "axis_of_b_in_HSE06": "0.25 0.81 -0.52", "quadrupole_coupling_eQVzz/h_MHz": {"HSE06": 3.98, "DD-PBE0": 4.01, "r²SCAN": 3.79, "PBEsol": 4.06}, "η_in_HSE06": 0.45}, {"nucleus": "²⁷Al", "count": 1, "place_Å": "0.38 1.04 5.90", "from_the_nearest_atom_with_the_most_spin_Å": 1.9, "neighbours": "6 O at 1.85 to 2.02 Å", "spin_on_each_atom": {"HSE06": -0.005, "DD-PBE0": -0.005, "r²SCAN": -0.006, "PBEsol": -0.004}, "spin_in_its_sphere_in_HSE06": {"s": -0.003, "p": -0.005, "d": -0.001}, "isotropic_a_MHz": {"HSE06": -23.7, "DD-PBE0": -24.0, "r²SCAN": -24.0, "PBEsol": -22.1}, "axial_b_MHz": {"HSE06": 1.18, "DD-PBE0": 1.17, "r²SCAN": 1.01, "PBEsol": 0.94}, "principal_values_in_HSE06_MHz": [-25.0, -24.8, -21.4], "axis_of_b_in_HSE06": "-0.25 0.81 0.53", "quadrupole_coupling_eQVzz/h_MHz": {"HSE06": 3.21, "DD-PBE0": 3.25, "r²SCAN": 3.02, "PBEsol": 3.2}, "η_in_HSE06": 0.28}, {"nucleus": "¹⁷O", "count": 1, "place_Å": "2.22 -1.89 6.45", "from_the_nearest_atom_with_the_most_spin_Å": 2.6, "neighbours": "4 Al at 1.80 to 2.04 Å", "spin_on_each_atom": {"HSE06": 0.031, "DD-PBE0": 0.027, "r²SCAN": 0.037, "PBEsol": 0.043}, "spin_in_its_sphere_in_HSE06": {"s": 0.001, "p": 0.028}, "isotropic_a_MHz": {"HSE06": -7.43, "DD-PBE0": -8.06, "r²SCAN": -8.98, "PBEsol": -4.89}, "core's_part_of_a_in_HSE06_MHz": 4.58, "axial_b_MHz": {"HSE06": -5.95, "DD-PBE0": -5.39, "r²SCAN": -7.01, "PBEsol": -7.48}, "principal_values_in_HSE06_MHz": [-19.3, -1.5, -1.45], "axis_of_b_in_HSE06": "0.49 -0.56 0.67", "quadrupole_coupling_eQVzz/h_MHz": {"HSE06": -0.95, "DD-PBE0": -0.96, "r²SCAN": -0.88, "PBEsol": -0.86}, "η_in_HSE06": 0.56}, {"nucleus": "¹⁷O", "count": 1, "place_Å": "2.22 0.98 6.46", "from_the_nearest_atom_with_the_most_spin_Å": 2.62, "neighbours": "4 Al at 1.80 to 2.07 Å", "spin_on_each_atom": {"HSE06": 0.03, "DD-PBE0": 0.026, "r²SCAN": 0.036, "PBEsol": 0.041}, "spin_in_its_sphere_in_HSE06": {"s": 0.001, "p": 0.026}, "isotropic_a_MHz": {"HSE06": -6.61, "DD-PBE0": -7.2, "r²SCAN": -8.1, "PBEsol": -4.41}, "core's_part_of_a_in_HSE06_MHz": 4.38, "axial_b_MHz": {"HSE06": -5.7, "DD-PBE0": -5.16, "r²SCAN": -6.72, "PBEsol": -7.06}, "principal_values_in_HSE06_MHz": [-18.0, -0.93, -0.88], "axis_of_b_in_HSE06": "0.48 0.56 0.68", "quadrupole_coupling_eQVzz/h_MHz": {"HSE06": -0.95, "DD-PBE0": -0.96, "r²SCAN": -0.89, "PBEsol": -0.88}, "η_in_HSE06": 0.76}], "agreement_between_methods": {"about": "Each is against HSE06. The overlap is 1 − Σ|s − s′|/Σ(|s| + |s′|) over all atoms, and is 1 where their spins are the same. The counts and the mean are over the shells above that have a principal value of 5 MHz or more in HSE06, and the mean is of the changes' sizes, in the principal value whose axis lies nearest to that of HSE06's largest.", "DD-PBE0": {"overlap_of_the_atoms'_spins": 0.98, "shells_with_the_same_sign_of_a": "5 of 5", "same_strongest_shell": true, "mean_change_in_the_largest_principal_value_percent": 2}, "r²SCAN": {"overlap_of_the_atoms'_spins": 0.96, "shells_with_the_same_sign_of_a": "5 of 5", "same_strongest_shell": true, "mean_change_in_the_largest_principal_value_percent": 11}, "PBEsol": {"overlap_of_the_atoms'_spins": 0.82, "shells_with_the_same_sign_of_a": "5 of 5", "same_strongest_shell": true, "mean_change_in_the_largest_principal_value_percent": 9}}, "host_crystal": {"space_group": "C2/m", "primitive_cell_Å": ["0.0000 2.9100 0.0000", "-1.3533 0.0000 5.4554", "5.9045 -1.4550 -0.0128"], "supercell_matrix": [[4, -1, 0], [1, -1, -2], [3, 2, 1]], "nearest_image_Å": 12.9}, "run_times": ["a rough start in PBEsol or PBEsol+U, an HSE06 relaxation, and the couplings in HSE06 and then in the three other methods, in VASP (189 atoms): 2,502 s on 16 vCPUs (Intel Xeon)."]}